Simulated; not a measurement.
{"formula": "VO2", "space_group": "P2_1/c", "property": "quasiparticle band gap", "method": {"name": "G₀W₀ from HSE06, without phonons or spin–orbit coupling, but for the values that name the coupling", "program": "VASP 6.6.1", "known_error": "In our tests on 15 magnetic insulators of 3d metals, G₀W₀ from HSE06 was within 0.45 eV of the measured gap, mostly an optical one, in five of divalent manganese, and 0.8 to 1.8 eV too wide in the others, but in one more, which r²SCAN leaves nearly without a gap, it was 1.1 eV too narrow."}, "notes": ["The d orbitals of V are filled as in the ground state, but neither HSE06 nor G₀W₀ has a U.", "The least direct gap is taken within one spin.", "HSE06 can hold up moments and open a false gap in a compound that is really a metal, as many with one d electron or a mixed valence are.", "VASP gives the quasiparticle levels, in the ground state's magnetic order, and our own scripts extrapolate them in k-points and basis and interpolate them between k-points.", "Coordinates of k are in the reciprocal axes of the conventional cell.", "The remaining notes are on the crystal's structure and ground state.", "r²SCAN+U can choose the wrong magnetic order, or give one to a crystal that really has none.", "A U can give moments to a compound with one d electron that really has none, as it does the metal SrVO₃, and VO₂, whose ions really pair."], "caution": "The crystal's structure or ground state is in some doubt; see the notes after the results.", "structure": {"cell": {"a": 5.362, "b": 4.458, "c": 5.351, "beta": 111.95}, "sites": [["V", "4e", 0.2482, 0.01, 0.2363], ["O", "4e", 0.1021, 0.7019, 0.4053], ["O", "4e", 0.4018, 0.2006, 0.6085]], "relaxed_in": "r²SCAN+U (U = 1 eV on V)", "starting_structure": "a measured one from the Crystallography Open Database"}, "values": {"band_gap_eV": 1.73, "gap_type": "indirect", "valence_top_at": "zone-boundary point k = (0.5, 0, 0)", "conduction_bottom_at": "zone-boundary point k = (0.5, 0.5, −0.5)", "least_direct_gap_eV": 1.95, "least_direct_gap_at": "near k = (0.06, 0.17, −0.5)", "numerical_error_eV": 0.12, "band_gap_with_spin_orbit_eV": 1.72, "band_gap_in_HSE06_eV": 1.95, "distance_between_the_two_spins'_valence_tops_eV": 0.8, "distance_between_the_two_spins'_conduction_bottoms_eV": 0.72, "quasiparticle_weight_at_valence_top": 0.73, "quasiparticle_weight_at_conduction_bottom": 0.74}, "measured": ["The measured band gap is about 0.6 eV, at an unstated temperature, taken here to be of the form with space group P2_1/c (quoted by Huffman et al., arXiv:1307.6022, 2013).", "A measured gap includes the effects of vibrations and of spin–orbit coupling, which usually narrow it, and an optical one is lower again by the exciton's binding. Where the gap is indirect, a value that isn't said to be direct or indirect may be the lowest direct gap.", "Measured: band gap 0.6 eV.", "Measured: band gap 0.7 eV (monoclinic, low-temperature semiconducting phase).", "Measured: band gap 0.7 eV (monoclinic M1, approximate, insulating phase below 68 C)."], "ground_state": {"method": "r²SCAN+U", "program": "our DFT code", "energy_above_hull_meV_per_atom": 0, "band_gap_eV": 0.51, "magnetic_order": "ferromagnetic", "kind_of_order_is_decided_in_this_method": false}, "notes_on_the_results": {"notes": ["Both edges belong to the majority spin.", "The valence top of the majority spin lies 0.80 eV above the other spin's, and the conduction bottom of the majority spin lies 0.72 eV below the other spin's. The two bottoms lie 0.92 eV apart in r²SCAN+U and 0.79 eV apart in HSE06.", "By their charge within the atoms' spheres, the states at the top are 57% V d and 32% O p, and those at the bottom 78% V d. Those at the other spin's bottom are 78% V d. In these runs HSE06's own gap is 1.95 eV. The electrons' permittivity ε∞, in the RPA on HSE06's orbitals, is 6.5 on the finest mesh. The quasiparticles' weights Z are 0.73 at the top and 0.74 at the bottom.", "Convergence: meshes of 6 and 16 k-points, with the screening and the empty bands cut off at 100 eV, put the two edge states 1.69 eV apart. Extrapolating the mesh changes that by 0.00 eV, and extrapolating the basis by +0.04 eV. These steps are numerical, and only their sum is G₀W₀'s gap. The basis's effect was found by G₀W₀ from r²SCAN+U on a coarse mesh, with cutoffs of up to 400 eV, and carried to these states by a fit on their orbitals. The gap's numerical error is about ±0.12 eV, mostly from the basis. The error of the conduction bottoms' distance is about ±0.13 eV.", "With spin–orbit coupling and the spins along c, the gap is 1.72 eV and the two spins' conduction bottoms lie 0.72 eV apart. The shifts are those of like states in PBEsol+U, at the edges' k-points and others near them in energy. They are found in a fixed potential, so any reordering of the d orbitals is left out.", "The remaining notes are on the crystal's structure and ground state.", "The magnetic order is undecided, since the lowest states are too close to rank with confidence.", "The gap depends on the order: in r²SCAN+U and on the same k-points, another state, with opposed spins and no net moment, has a gap that is 0.41 eV wider."]}, "run_times": {"this_property": ["Our DFT code, r²SCAN+U single point with band energies (12 atoms, 392 k-points, bands at 4 k-points, spin-polarised): 34 s on 16 vCPUs (AMD EPYC)."]}}